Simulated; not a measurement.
{"formula": "Sc3Ti", "space_group": "Pmm2", "property": "plasma frequency and Fermi velocity", "method": {"name": "r²SCAN", "program": "The DFT code and BoltzTraP2 26.3.1", "known_error": "In our tests on 28 metals, its plasma frequencies missed the measured ones by 13% in the median and were mostly too high, most of all in the magnets Fe and FeSn, at 1.7 and 2.6 times the measured."}, "notes": ["BoltzTraP2 interpolated the bands from 1757 irreducible k-points. The sums over the Fermi surface are at 300 K, without spin–orbit coupling. The plasma frequency is Drude's, unscreened. All electrons are taken to have one mean free path λ, which isn't calculated. Correlations that make electrons heavier are left out.", "These are the figures of the magnetic order that is given, and can change much with that order.", "The remaining notes are on the crystal's structure and ground state.", "r²SCAN can give a metal moments that are too large, or that the real one lacks, and can choose the wrong order."], "caution": "The crystal's structure or ground state is in some doubt; see the notes after the results.", "structure": {"cell": {"a": 3.26, "b": 5.106, "c": 5.542}, "sites": [["Sc", "1a", 0, 0, 0], ["Sc", "1b", 0, 0.5, 0.3305], ["Sc", "1c", 0.5, 0, 0.5096], ["Ti", "1d", 0.5, 0.5, 0.8367]], "relaxed_in": "r²SCAN", "starting_structure": "a calculated one from the Alexandria database"}, "values": {"plasma_frequency_eV": 1.09, "rms_fermi_velocity_1e5_m_per_s": 1.03, "resistivity_times_mean_free_path_1e-16_ohm_m2": 46.3, "lowest_plasma_frequency_eV": 0.8, "highest_plasma_frequency_eV": 1.46, "resistivity_times_mean_free_path_along_best_axis_1e-16_ohm_m2": 27.2, "resistivity_times_mean_free_path_along_worst_axis_1e-16_ohm_m2": 78.5}, "ground_state": {"method": "r²SCAN", "program": "dft", "energy_above_hull_meV_per_atom": 83, "magnetic_order": "antiferromagnetic"}, "notes_on_the_results": {"notes": ["The plasma frequency is 1.46 eV along b, 0.89 along a and 0.80 along c, with a root mean square of 1.09. On their own k-mesh, these sums have 0.99 states per eV and atom at the Fermi level.", "The resistivity times λ is 27.2 × 10⁻¹⁶ Ω m² along b, 65.6 along a and 78.5 along c, with a harmonic mean of 46.3.", "The remaining notes are on the crystal's structure and ground state.", "In its magnetic order, a distortion shifts atoms by up to 0.03 Å, which is averaged out in the structure that is given."]}, "run_times": {"this_property": ["r²SCAN single point with band energies, 12 runs (16 atoms, 576 k-points, spin-polarised): from 3.5 min to 7.8 min (both of those: bands at 320 k-points) on 16 vCPUs, summing to 65 min.", "BoltzTraP2, band interpolation and Boltzmann transport, 5 runs (16 atoms): from 5 s (26 bands, 285 irreducible k-points) to 27 s (26 bands, 1,757 irreducible k-points) on 4 vCPUs (Intel Xeon), summing to 53 s.", "Together these used 18 vCPU-hours."]}}